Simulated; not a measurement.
{"formula": "Ti5Se4", "space_group": "I4/m", "property": "core-level shift in X-ray photoemission", "of": {"line": "Ti 2p", "reference": "titanium, in space group 194"}, "method": {"name": "r²SCAN without spin–orbit coupling, with a core electron lifted to the Fermi level on one atom in a supercell of 36 atoms, and the valence electrons relaxed (ΔSCF), with collinear spins in the supercells of both the crystal and the reference. Our own script subtracts the reference crystal's result", "program": "VASP 6.6.1", "known_error": "Our only tests on magnets were ten lines of Fe, Co, Ni, NiO, Co₃Sn₂S₂, CuBi₂O₄ and VN (to which r²SCAN gives moments), of which divalent Cu's lay 1.5 eV below the measured one, and the others from 0.7 below to 0.4 above, while in ionic oxides without moments most lines were about 1 eV too high. Those tests allowed no spin in the references, or in crystals without moments."}, "notes": ["The sites of Ti are numbered as the structure lists them, and a value without a site is the mean over its atoms.", "A positive shift is a higher binding energy than the reference's. The initial-state part is from the level's depth in the ground state, and the screening part is positive where the hole is screened less well than in the reference. Satellites, vibrations and surfaces are left out.", "The reference was calculated at its measured structure."], "caution": "The crystal's structure or ground state is in some doubt; see the notes after the results.", "values": {"binding_energy_from_the_fermi_level_eV": 453.75, "binding_energy_shift_eV": -0.05, "initial_state_part_eV": 0.01, "screening_part_eV": -0.05, "binding_energy_from_the_fermi_level_by_site_eV": {"Ti1": 453.63, "Ti2": 453.78}, "binding_energy_shift_by_site_eV": {"Ti1": -0.17, "Ti2": -0.02}, "initial_state_part_by_site_eV": {"Ti1": -0.45, "Ti2": 0.12}, "screening_part_by_site_eV": {"Ti1": 0.28, "Ti2": -0.14}, "counted_from": "the Fermi level", "reference_counted_from": "the Fermi level"}, "structure": {"cell": {"a": 9.73, "c": 3.509}, "sites": [["Ti", "2a", 0, 0, 0], ["Ti", "8h", 0.3064, 0.3761, 0], ["Se", "8h", 0.0607, 0.2702, 0]], "relaxed_in": "r²SCAN", "starting_structure": "a calculated one from the Materials Project"}, "ground_state": {"method": "r²SCAN", "program": "our DFT code", "energy_above_hull_meV_per_atom": 0, "magnetic_order": "antiferromagnetic", "kind_of_order_is_decided_in_this_method": false}, "notes_on_the_results": {"notes": ["The spins were started in the crystal's antiferromagnetic order. The calculated moment on Ti, if it is real, would split the line into a multiplet. That is left out, since the level is averaged over both spins, so a spectrum's tallest peak may lie elsewhere. The hole changes its atom's valence moment from 0.3 to 1.9 μB at Ti2. A real line then has satellites, and this is the energy of its best screened part. With the hole, the moments of other atoms changed markedly, which they may have no time to do in photoemission, so the energy may be too low.", "In the reference, the hole changes its atom's moment from 0.0 to 2.2 μB, which is part of the screening there.", "The level's depth is from the crystal's own cell, and the screening part from two runs of the supercell with the same settings, with the hole and without. There the hole's atom is a species of its own, and the others may have softer PAW files. In the reference, the hole's atom was started with 2 μB, which lasts only with the hole, and the energy with the hole was minimised directly, since mixing can lose that moment. A first run of the crystal's hole at Ti1, continued from the ground state, left its atom with under 1 μB, so a second was made in the same way as the reference's. That one is no lower, so the first is taken. The times include both. A moment can lower a hole's energy by tenths of an eV, so this shift shouldn't be set beside one that was calculated without spin. No other start or filling of the orbitals was tried. With the hole, the reference's other atoms take moments of up to 0.4 μB, so its energy may depend somewhat on the supercell's size.", "The remaining notes are on the crystal's structure and ground state.", "The magnetic order is undecided, since the lowest states are too close to rank with confidence. Only some starts reach its moments, and DFT often gives such a metal moments that the real one lacks, so this one's may not be real.", "In its magnetic order, a distortion strains the crystal by up to 1.4% and shifts atoms by up to 0.05 Å, which is averaged out in the structure that is given."]}, "run_times": {"this_property": ["VASP, r²SCAN ground state with its core levels, 2 runs: 37 s (2 atoms, 6,776 k-points) and 57 min (18 atoms, 320 k-points, spin-polarised) on 16 vCPUs (AMD EPYC).", "VASP, r²SCAN ΔSCF core-level binding energy from a ground state and a core-hole run, 4 runs (36 atoms, spin-polarised): from 28 min to 2.1 h (both of those: 48 k-points) on 16 vCPUs (AMD EPYC), summing to 4.1 h.", "Together these used 81 vCPU-hours.", "Its runs, timed or not, include those on its reference."]}}